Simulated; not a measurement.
{"material": "P4/mmm CuAu(101) on Pmn2₁ Cu₂CdSiS₄(010)", "family": "metals on semiconductors and insulators", "design": {"substrate": "Cu2CdSiS4", "film": "CuAu", "fit": 1}, "method": "One abrupt interface between two stoichiometric slabs in vacuum, at 0 K, with the film strained to the substrate. Indices are on the axes of each space group's standard setting. Each crystal was relaxed beforehand in r²SCAN+rVV10 in VASP. The learned potential PET-MAD ranked its faces and endings, and with D3 chose the arrangement, and but for magnetic metals and some other magnets set the film's thinning and inner displacements and each slab's far face, which DFT holds as they are. r²SCAN+rVV10 in our DFT code (PAW, 480 eV, dipole correction) relaxed up to 6 Å on each side of the interface, and the same atoms of each slab alone, for up to three pairs of endings. The values are those of the pair with the highest work of separation less the cost of its two cuts, which is the potential's less what the bare slabs gain in DFT. Band edges are those of the unstrained bulk crystals in HSE06, plus any spin–orbit shift from r²SCAN in VASP, lined up by the atoms' potentials in each slab's middle, and followed to the interface along any field there.", "check_against_measurements": {"summary": "The barriers were compared with published measurements on 249 pairs, whatever face was measured and with a pair's two barriers related by its measured gap, and were 0.45 eV off for electrons and 0.53 for holes (root mean square), with the largest misses on wide gaps. Their differences between two substrates under one metal beat predicting none, though for electrons only narrowly without the gaps of over 5 eV, but those between two metals on one substrate didn't: they were 0.44 eV off against 0.38, though 70% of those measured at 0.2 eV or more had the right sign. The works were compared with those of 62 pairs, mostly from liquid drops on ceramics or glass and then raised by 28% (the median by which the solid metals' calculated surface energies exceed their liquids' measured surface tensions), and were 0.76 J/m² too high on average, most of all on nitrides, SiC and diamond, and their differences were worse than predicting none (1.04 against 0.54 J/m²). The dipole is unchecked. Where two metals' barriers were calculated to differ by 0.65 eV or more, the measured difference was typically a third of that, so a ranking of metals is the calculation's, and may not hold in real contacts. The 25 electron barriers that were calculated at 0.6 eV or less, with 1.5 eV or more for holes, were 0.5 eV too low on average. About a fifth of the library was added after this comparison: most of its magnets, ordered alloys and semimetals, every crystal of over 24 atoms, and those with Pr, Nd or a noble gas. Eleven electron barriers with those metals, seven of them Cr's, were then 0.77 eV off, or 0.43 without Cr on BN, which was 2.2 eV too low. Three more were stopped unfinished.", "properties": {"electron barrier": {"bar": "missed, with an error in a change of substrate of 0.63 eV, against a bar of 0.40 and 1.31 for predicting no change", "least_change_taken_as_resolved": "0.65 eV"}, "hole barrier": {"bar": "missed, with an error in a change of substrate of 0.80 eV, against a bar of 0.40 and 1.71 for predicting no change", "least_change_taken_as_resolved": "0.8 eV"}}, "failed": {"a barrier's change between two metals on one substrate": "an error of 0.44 eV, against a bar of 0.40 and 0.38 for predicting no change", "work of separation": "an error in a change of 1.04 J/m², against a bar of 0.45 and 0.54 for predicting no change"}}, "warnings": ["Nothing tests how far the two crystals would react in time, or whether this interface could be grown. Other faces, endings or oxygen contents can give very different values."], "caution": "Some of these results are doubtful; see the notes after them.", "substrate": {"formula": "Cu2CdSiS4", "space_group": "Pmn2_1", "face": "(010)", "cells_in_the_ending": 1, "outer_planes_before_relaxing": "Cu₂S₂, SiS at 0.9 Å, CdS at 1.2 Å", "on_the_relaxed_bare_face": "each element's outermost atom lies at a depth of 0.0 Å for S, 0.7 Å for Cu, 1.0 Å for Si and 1.3 Å for Cd", "hse06_gap_eV": 2.36, "r2scan_rvv10_gap_without_spin_orbit_coupling_eV": 1.44, "spin_orbit_coupling_included": true, "bare_ionisation_energy_eV": 5.95, "bare_electron_affinity_eV": 3.59}, "film": {"formula": "CuAu", "space_group": "P4/mmm", "face": "(101)", "cells_in_the_ending": 1, "outer_planes_before_relaxing": "CuAu, CuAu at 2.2 Å", "on_the_relaxed_bare_face": "each element's outermost atom lies at a depth of 0.0 Å for Au and 0.1 Å for Cu", "note": "The lattice lengths are the unstrained crystal's, and the bare levels the strained film's.", "bare_work_function_eV": 4.96}, "fit": "7 cells of CuAu(101) on 2 of Cu₂CdSiS₄(010), with [1-3-1] along [101], in 94.3 Å² and 212 atoms; the film is strained by +4.3% and −0.7% in the plane and −0.9% along its normal", "values": {"electron_barrier_eV": 1.01, "hole_barrier_eV": 1.35, "work_of_separation_J_per_m2": 0.9, "shortest_distance_across_A": 2.33, "interface_dipole_eV": 0.35}, "standard_errors": {}, "definitions": {"electron_barrier_eV": "The substrate's conduction edge less the Fermi level.", "hole_barrier_eV": "The Fermi level less the substrate's valence edge.", "work_of_separation_J_per_m2": "The energy to part the interface into two relaxed slabs, with the film still strained.", "shortest_distance_across_A": "The shortest distance between an atom of the substrate and one of the film.", "interface_dipole_eV": "How far joining raises the film's levels against the substrate's, from where a common vacuum level puts them."}, "search": ["the learned potential PET-MAD, with D3's dispersion, relaxed 32 placings, and has a work of separation of 1.00 J/m² for this one", "Cu₂CdSiS₄ ends, before relaxing and in one cell of its face, in Cu₂S₂, SiS at 0.9 Å, CdS at 1.2 Å", "CuAu ends, before relaxing and in one cell of its face, in CuAu, CuAu at 2.2 Å", "CuAu's (101) is (111) on the fcc-like axes that are often used for it"], "other_endings": [], "bonding": "shortest distance across 2.33 Å (Cu–S, the film's atom first); contacts within 1.17 times their covalent radii and 0.7 Å of both atoms' shortest: Cu–S 2.1 per nm² at 2.33–2.34 Å, Cu–Cu 4.2 per nm² at 2.43–2.66 Å, Au–Cu 6.4 per nm² at 2.62–2.77 Å, Au–S 2.1 per nm² at 2.65 Å, Au–Cd 1.1 per nm² at 3.25 Å", "structure": {"cell_A": [[6.223, 7.579, 0.0], [-6.223, 7.579, 0.0], [0.0, 0.0, 50.4]], "symbols": "S S Cu Cu S Si Cd S S Cd Si S Cu Cu S S S S Cu Cu S Si Cd S S Cd Si S Cu Cu S S S S Cu Cu S Si Cd S S Cd Si S Cu Cu S S S S Cu Cu S Si Cd S S Cd Si S Cu Cu S S S S Cu Cu S Si Cd S S Cd Si S Cu Cu S S S S Cu Cu S Si Cd S S Cd Si S Cu Cu S S S S Cu Cu S Si Cd S S Cd Si S Cu Cu S S S S Cu Cu S Si Cd S S Cd Si S Cu Cu S S Cu Au Cu Au Cu Au Cu Au Cu Au Cu Au Cu Au Cu Au Cu Au Cu Au Cu Au Cu Au Cu Au Cu Au Cu Au Cu Au Cu Au Cu Au Cu Au Cu Au Cu Au Cu Au Cu Au Cu Au Cu Au Cu Au Cu Au Cu Au Cu Au Cu Au Cu Au Cu Au Cu Au Cu Au Cu Au Cu Au Cu Au Cu Au Cu Au Cu Au Cu Au Cu Au", "substrate_atoms": 128, "positions_from_the_learned_potential_A": [[0.82, 1.71, 6.83], [0.82, 5.88, 6.82], [-3.33, 9.42, 7.57], [2.9, 5.73, 7.57], [-2.08, 7.58, 7.58], [-6.16, 7.58, 7.85], [0.12, 3.8, 8.08], [-2.46, 11.37, 8.24], [-5.64, 7.58, 9.95], [-3.09, 7.58, 9.98], [-3.07, 11.37, 10.29], [1.02, 3.79, 10.46], [0.01, 9.44, 11.14], [0.01, 13.31, 11.14], [-2.26, 9.65, 11.27], [3.96, 5.52, 11.27], [0.84, 1.7, 13.29], [0.84, 5.88, 13.29], [-3.11, 9.49, 13.4], [3.11, 5.67, 13.4], [-2.09, 7.58, 14.13], [-6.18, 7.58, 14.32], [0.02, 3.79, 14.51], [-2.52, 11.37, 14.58], [-5.63, 7.58, 16.39], [-3.09, 7.58, 16.46], [-3.07, 11.37, 16.65], [1.02, 3.79, 16.83], [-0.0, 9.46, 17.56], [-0.0, 13.28, 17.56], [-2.27, 9.67, 17.67], [3.95, 5.49, 17.67], [0.84, 1.7, 19.71], [0.84, 5.88, 19.71], [-3.11, 9.49, 19.82], [3.11, 5.67, 19.82], [-2.09, 7.58, 20.55], [-6.18, 7.58, 20.73], [0.02, 3.79, 20.92], [-2.52, 11.37, 20.99], [-5.63, 7.58, 22.8], [-3.09, 7.58, 22.87], [-3.07, 11.37, 23.06], [1.02, 3.79, 23.25], [-0.0, 9.46, 23.98], [-0.0, 13.28, 23.98], [-2.27, 9.67, 24.09], [3.95, 5.49, 24.09], [0.86, 1.67, 26.1], [0.8, 5.9, 26.13], [-3.1, 9.4, 26.2], [3.07, 5.68, 26.2], [-2.17, 7.57, 27.15], [-6.17, 7.58, 27.15], [-0.02, 3.76, 27.2], [-2.53, 11.34, 27.26], [-5.64, 7.62, 29.26], [-3.13, 7.64, 29.58], [-3.05, 11.44, 29.31], [1.05, 3.68, 29.52], [0.05, 9.5, 30.07], [0.03, 13.31, 30.48], [-2.15, 9.86, 30.43], [3.96, 5.63, 30.16], [0.82, 9.29, 6.83], [0.82, 13.46, 6.82], [2.9, 9.42, 7.57], [-3.33, 5.73, 7.57], [4.14, 7.58, 7.58], [0.07, 7.58, 7.85], [0.12, 11.38, 8.08], [-2.46, 3.79, 8.24], [0.58, 7.58, 9.95], [3.13, 7.58, 9.98], [-3.07, 3.79, 10.29], [1.02, 11.37, 10.46], [0.01, 1.86, 11.14], [0.01, 5.73, 11.14], [3.96, 9.65, 11.27], [-2.26, 5.52, 11.27], [0.84, 9.28, 13.29], [0.84, 13.46, 13.29], [3.11, 9.49, 13.4], [-3.11, 5.67, 13.4], [4.13, 7.58, 14.13], [0.04, 7.58, 14.32], [0.02, 11.37, 14.51], [-2.52, 3.79, 14.58], [0.59, 7.58, 16.39], [3.13, 7.58, 16.46], [-3.07, 3.79, 16.65], [1.02, 11.37, 16.83], [-0.0, 1.88, 17.56], [-0.0, 5.7, 17.56], [3.95, 9.67, 17.67], [-2.27, 5.49, 17.67], [0.84, 9.28, 19.71], [0.84, 13.46, 19.71], [3.11, 9.49, 19.82], [-3.11, 5.67, 19.82], [4.13, 7.58, 20.55], [0.04, 7.58, 20.73], [0.02, 11.37, 20.92], [-2.52, 3.79, 20.99], [0.59, 7.58, 22.8], [3.13, 7.58, 22.87], [-3.07, 3.79, 23.06], [1.02, 11.37, 23.25], [-0.0, 1.88, 23.98], [-0.0, 5.7, 23.98], [3.95, 9.67, 24.09], [-2.27, 5.49, 24.09], [0.78, 9.25, 26.18], [0.84, 13.45, 26.14], [3.05, 9.49, 26.21], [-3.12, 5.73, 26.2], [4.17, 7.59, 26.81], [-0.04, 7.55, 27.21], [0.0, 11.38, 27.34], [-2.56, 3.8, 27.32], [0.55, 7.46, 29.29], [3.01, 7.67, 29.01], [-3.03, 3.79, 29.39], [1.06, 11.44, 29.7], [0.05, 1.88, 30.66], [0.16, 5.45, 30.6], [3.95, 9.61, 30.32], [-2.17, 5.43, 30.46], [-4.58, 9.33, 43.5], [-0.61, 3.43, 43.58], [0.57, 4.38, 41.38], [0.12, 1.68, 41.35], [1.28, 2.65, 39.19], [-0.94, 4.28, 39.19], [0.14, 5.32, 37.04], [-0.26, 2.63, 37.02], [0.89, 3.65, 34.83], [-1.37, 5.26, 34.84], [-0.16, 6.44, 32.81], [-0.59, 3.58, 32.68], [-2.8, 5.0, 43.5], [-5.05, 6.68, 43.58], [-3.88, 7.63, 41.38], [1.9, 12.51, 41.35], [-3.17, 5.9, 39.19], [-5.39, 7.52, 39.19], [-4.24, 8.58, 37.04], [-4.72, 5.86, 36.98], [-3.6, 6.86, 34.81], [0.47, 0.91, 34.92], [1.54, 1.99, 32.72], [-5.08, 6.91, 32.56], [5.2, 8.25, 43.5], [2.95, 9.93, 43.58], [-2.1, 3.3, 41.38], [3.68, 8.18, 41.35], [4.83, 9.15, 39.19], [2.61, 10.77, 39.19], [-2.51, 4.24, 37.01], [3.3, 9.12, 37.0], [-1.78, 2.57, 34.83], [2.2, 11.76, 34.77], [-2.94, 5.21, 32.62], [2.91, 9.98, 32.67], [0.76, 11.5, 43.5], [-1.49, 13.18, 43.58], [-0.32, 14.12, 41.38], [-0.77, 11.43, 41.35], [0.39, 12.4, 39.19], [4.39, 6.44, 39.19], [5.5, 7.49, 37.03], [-1.15, 12.37, 36.99], [-0.01, 13.4, 34.76], [3.99, 7.45, 34.83], [5.22, 8.5, 32.75], [4.68, 5.76, 32.67], [2.54, 7.16, 43.5], [0.28, 8.85, 43.58], [1.46, 9.79, 41.38], [1.01, 7.1, 41.35], [2.17, 8.07, 39.19], [-0.06, 9.69, 39.19], [1.07, 10.75, 36.98], [0.63, 8.05, 37.02], [1.76, 9.07, 34.84], [-0.48, 10.73, 34.78], [0.68, 11.79, 32.57], [0.25, 9.0, 32.66], [-1.91, 10.41, 43.5], [2.06, 4.52, 43.58], [3.23, 5.46, 41.38], [-3.44, 10.35, 41.35], [-2.28, 11.31, 39.19], [1.72, 5.36, 39.19], [2.88, 6.43, 37.05], [2.41, 3.72, 37.01], [3.52, 4.71, 34.78], [1.33, 6.31, 34.96], [2.32, 7.38, 32.77], [1.96, 4.74, 32.63], [-0.13, 6.08, 43.5], [-2.38, 7.77, 43.58], [-1.21, 8.71, 41.38], [-1.66, 6.02, 41.35], [-0.5, 6.98, 39.19], [-2.72, 8.61, 39.19], [-1.58, 9.67, 37.01], [-2.05, 6.95, 37.0], [-0.89, 8.0, 34.86], [-3.13, 9.61, 34.86], [-2.1, 10.63, 32.63], [-2.42, 7.86, 32.73]], "relaxed_positions_A": [[0.82, 1.71, 6.83], [0.82, 5.88, 6.82], [-3.33, 9.42, 7.57], [2.9, 5.73, 7.57], [-2.08, 7.58, 7.58], [-6.16, 7.58, 7.85], [0.12, 3.8, 8.08], [-2.46, 11.37, 8.24], [-5.64, 7.58, 9.95], [-3.09, 7.58, 9.98], [-3.07, 11.37, 10.29], [1.02, 3.79, 10.46], [0.01, 9.44, 11.14], [0.01, 13.31, 11.14], [-2.26, 9.65, 11.27], [3.96, 5.52, 11.27], [0.84, 1.7, 13.29], [0.84, 5.88, 13.29], [-3.11, 9.49, 13.4], [3.11, 5.67, 13.4], [-2.09, 7.58, 14.13], [-6.18, 7.58, 14.32], [0.02, 3.79, 14.51], [-2.52, 11.37, 14.58], [-5.63, 7.58, 16.39], [-3.09, 7.58, 16.46], [-3.07, 11.37, 16.65], [1.02, 3.79, 16.83], [-0.0, 9.46, 17.56], [-0.0, 13.28, 17.56], [-2.27, 9.67, 17.67], [3.95, 5.49, 17.67], [0.84, 1.7, 19.71], [0.84, 5.88, 19.71], [-3.11, 9.49, 19.82], [3.11, 5.67, 19.82], [-2.09, 7.58, 20.55], [-6.18, 7.58, 20.73], [0.02, 3.79, 20.92], [-2.52, 11.37, 20.99], [-5.63, 7.58, 22.8], [-3.09, 7.58, 22.87], [-3.07, 11.37, 23.06], [1.02, 3.79, 23.25], [-0.0, 9.46, 23.98], [-0.0, 13.28, 23.98], [-2.27, 9.67, 24.09], [3.95, 5.49, 24.09], [0.85, 1.68, 26.1], [0.8, 5.9, 26.12], [-3.12, 9.4, 26.2], [3.07, 5.68, 26.2], [-2.17, 7.58, 27.16], [-6.17, 7.58, 27.16], [-0.03, 3.77, 27.22], [-2.52, 11.35, 27.26], [-5.64, 7.62, 29.26], [-3.13, 7.62, 29.63], [-3.05, 11.44, 29.31], [1.05, 3.67, 29.5], [0.06, 9.48, 30.12], [0.08, 13.3, 30.53], [-2.16, 9.86, 30.43], [3.99, 5.62, 30.16], [0.82, 9.29, 6.83], [0.82, 13.46, 6.82], [2.9, 9.42, 7.57], [-3.33, 5.73, 7.57], [4.14, 7.58, 7.58], [0.07, 7.58, 7.85], [0.12, 11.38, 8.08], [-2.46, 3.79, 8.24], [0.58, 7.58, 9.95], [3.13, 7.58, 9.98], [-3.07, 3.79, 10.29], [1.02, 11.37, 10.46], [0.01, 1.86, 11.14], [0.01, 5.73, 11.14], [3.96, 9.65, 11.27], [-2.26, 5.52, 11.27], [0.84, 9.28, 13.29], [0.84, 13.46, 13.29], [3.11, 9.49, 13.4], [-3.11, 5.67, 13.4], [4.13, 7.58, 14.13], [0.04, 7.58, 14.32], [0.02, 11.37, 14.51], [-2.52, 3.79, 14.58], [0.59, 7.58, 16.39], [3.13, 7.58, 16.46], [-3.07, 3.79, 16.65], [1.02, 11.37, 16.83], [-0.0, 1.88, 17.56], [-0.0, 5.7, 17.56], [3.95, 9.67, 17.67], [-2.27, 5.49, 17.67], [0.84, 9.28, 19.71], [0.84, 13.46, 19.71], [3.11, 9.49, 19.82], [-3.11, 5.67, 19.82], [4.13, 7.58, 20.55], [0.04, 7.58, 20.73], [0.02, 11.37, 20.92], [-2.52, 3.79, 20.99], [0.59, 7.58, 22.8], [3.13, 7.58, 22.87], [-3.07, 3.79, 23.06], [1.02, 11.37, 23.25], [-0.0, 1.88, 23.98], [-0.0, 5.7, 23.98], [3.95, 9.67, 24.09], [-2.27, 5.49, 24.09], [0.79, 9.25, 26.16], [0.84, 13.46, 26.13], [3.05, 9.47, 26.21], [-3.12, 5.75, 26.21], [4.15, 7.58, 26.84], [-0.03, 7.55, 27.21], [0.01, 11.38, 27.33], [-2.56, 3.8, 27.3], [0.53, 7.44, 29.29], [3.0, 7.64, 29.06], [-3.03, 3.77, 29.38], [1.05, 11.42, 29.66], [0.05, 1.91, 30.73], [0.14, 5.32, 30.73], [3.96, 9.6, 30.3], [-2.17, 5.4, 30.44], [-4.59, 9.38, 43.54], [-0.62, 3.48, 43.62], [0.56, 4.43, 41.43], [0.11, 1.73, 41.39], [1.27, 2.7, 39.23], [-0.95, 4.32, 39.23], [0.13, 5.35, 37.08], [-0.27, 2.67, 37.06], [0.91, 3.65, 34.9], [-1.37, 5.27, 34.88], [-0.15, 6.44, 32.87], [-0.57, 3.56, 32.75], [-2.81, 5.05, 43.54], [-5.06, 6.73, 43.62], [-3.89, 7.68, 41.43], [1.89, 12.56, 41.39], [-3.18, 5.95, 39.23], [-5.4, 7.57, 39.23], [-4.25, 8.62, 37.08], [-4.73, 5.89, 37.03], [-3.6, 6.87, 34.87], [0.47, 0.92, 34.95], [1.57, 1.98, 32.75], [-5.07, 6.9, 32.6], [5.19, 8.29, 43.54], [2.94, 9.98, 43.62], [-2.11, 3.34, 41.43], [3.67, 8.23, 41.39], [4.83, 9.2, 39.23], [2.6, 10.82, 39.23], [-2.52, 4.28, 37.06], [3.3, 9.16, 37.05], [-1.78, 2.56, 34.88], [2.23, 11.76, 34.82], [-2.91, 5.2, 32.63], [2.91, 9.96, 32.71], [0.75, 11.54, 43.54], [-1.5, 13.23, 43.62], [-0.33, 14.17, 41.43], [-0.78, 11.48, 41.39], [0.38, 12.44, 39.23], [4.38, 6.49, 39.23], [5.49, 7.52, 37.07], [-1.15, 12.4, 37.03], [0.01, 13.4, 34.81], [3.99, 7.45, 34.86], [5.23, 8.48, 32.78], [4.71, 5.72, 32.71], [2.53, 7.21, 43.54], [0.27, 8.9, 43.62], [1.45, 9.84, 41.43], [1.0, 7.15, 41.39], [2.16, 8.11, 39.23], [-0.06, 9.74, 39.23], [1.07, 10.78, 37.02], [0.62, 8.08, 37.07], [1.77, 9.08, 34.89], [-0.47, 10.73, 34.82], [0.71, 11.79, 32.63], [0.26, 9.01, 32.7], [-1.92, 10.46, 43.54], [2.05, 4.56, 43.62], [3.22, 5.51, 41.43], [-3.45, 10.39, 41.39], [-2.29, 11.36, 39.23], [1.71, 5.41, 39.23], [2.89, 6.47, 37.09], [2.41, 3.76, 37.06], [3.54, 4.71, 34.84], [1.35, 6.31, 35.01], [2.34, 7.36, 32.8], [1.98, 4.72, 32.69], [-0.14, 6.13, 43.54], [-2.39, 7.81, 43.62], [-1.22, 8.76, 41.43], [-1.67, 6.06, 41.39], [-0.51, 7.03, 39.23], [-2.73, 8.66, 39.23], [-1.57, 9.71, 37.05], [-2.06, 6.99, 37.04], [-0.88, 8.01, 34.92], [-3.12, 9.62, 34.91], [-2.07, 10.6, 32.65], [-2.4, 7.84, 32.79]], "largest_force_eV_per_A": 0.033}, "notes_on_the_results": {"known_limit": "Against measurements of liquid metals on crystals with a gap, this method's works of separation did worse than predicting no change. They are those of ideal, clean faces, and can be many times the measured ones, above all on diamond, SiC and nitrides. ", "warnings": ["The calculated cell of CuAu differs in shape from its measured one by over 5%, so the fit and the strains may not be the real crystal's."]}, "run_times": ["structure search with the learned potential PET-MAD and D3 (212 atoms): 506 s on 16 vCPUs (AMD EPYC).", "r²SCAN+rVV10 potentials and edges of a bulk crystal in our DFT code (16 atoms): 8 s on 16 vCPUs (AMD EPYC).", "HSE06 band edges of a bulk crystal in our DFT code (16 atoms): 22 s on 16 vCPUs (AMD EPYC).", "r²SCAN+rVV10 relaxation of a slab in our DFT code, 3 runs (84 to 212 atoms): 73 to 914 s each on 16 vCPUs (AMD EPYC).", "r²SCAN+rVV10 single point of a slab in our DFT code (212 atoms): 744 s on 60 vCPUs (Intel Xeon).", "r²SCAN+rVV10 single point of a slab in our DFT code, 2 runs (84 to 128 atoms): 155 to 239 s each on 16 vCPUs (AMD EPYC)."]}